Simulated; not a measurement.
{"material": "HfO2 with Mg on 6.25% of the cation sites and W on 6.25% of the cation sites, stress-free", "wanted": "its permittivity, stiffness and piezoelectric constants", "series": ["Fluorite oxides with 2 Mg on cation sites and 2 W on cation sites, in a cell of 32 formula units, stress-free: the host changes", "HfO2 with n Mg on cation sites and n W on cation sites, in a cell of 32 formula units, stress-free: the number n changes", "HfO2 with 2 X on cation sites and 2 W on cation sites, in a cell of 32 formula units, stress-free: the element X changes"], "method": "Plane-wave PAW DFT in our DFT code, at 0 K, in a neutral periodic cell of 32 formula units, Hf28Mg2W2O64, with a smooth cutoff centred at 570 eV (510 in HSE06). Structures were searched with the learned potential PET-MAD, and relaxed on the forces of r²SCAN+rVV10. The cations are in one fixed quasi-random arrangement. The search for the tetragonal phase leans against forms in which Hf and Zr lose their eighth bond, so such a form can lie lower. The cell's edges are relaxed and its angles held, but for the monoclinic one. Values in r²SCAN, PBEsol, LDA and HSE06 are each relaxed again in that functional, on its own lattice. Gaps are between the last filled and the first empty level on four k-points that include Γ, after a search for lower electronic states. Optical permittivities and Born charges are by perturbation theory, on k-points that our DFT code refines. The ions' harmonic response, the stiffness and the Berry phases are by finite differences on the k-point (¼, ¼, ¼), and in HSE06 on those four points.", "definitions": "Permittivities are relative and at fixed strain, stiffnesses are at fixed field, and piezoelectric constants are the proper ones. All are those of one domain, with no part from moving walls, hopping defects or a change of phase. Axes 1, 2 and 3 are x, y and z, which lie along or near each cell's a, b and c. In the polar phase a is the long axis, and c points along the polarisation as counted from the fluorite structure. The tetragonal phase has a cell like the fluorite's, and its fourfold axis is that of its largest shift, which is usually a. d33f is along c, with the plane across it clamped. A mean is a third of the trace. The effective polar frequency is that at which one vibration with all the Born charges' strength would give the ions' part of the permittivity. The shifts are means along axis 3, for a field or a strain along it, and linearity is tested only there. Coordinations are Hoppe's effective ones.", "known_errors": ["Mean errors of r²SCAN+rVV10 against measurements at room temperature, with marks that were set beforehand: monoclinic and polar fluorites' static permittivity, 17% on 4 values (mark 25%); bulk yttria-stabilised zirconia's static permittivity, 21% on 4 values (mark 20%) and 44% on 1 change with doping, which misses; doped tetragonal and cubic films' static permittivity, 41% on 6 values (mark 25%), which misses; yttria-stabilised zirconia's optical permittivity, 9% on 1 value (mark 10%).", "For HfO2 and its alloys alone, the sizes were off by these amounts: static permittivity −31 to +145% (8 values).", "For ZrO2 and its alloys alone, the sizes were off by these amounts: static permittivity −11 to +27% (6 values); optical permittivity +9% (1 value).", "Laboratories differ by up to about half on these permittivities. Stiffnesses, piezoelectric constants, strained films and uncompensated vacancies weren't checked against measurements.", "Against denser k-meshes, in one or two doped cells, the semilocal permittivities, stiffnesses and e33 moved by 0.2% at most, and the shears' e by under 2%, but the one k-point splits tetragonal HfO2's two equal principal values by up to 6%.", "In 16 polar cells VASP, along our DFT code's patterns of shifts, differed on average by 2.9% in the ions' part of ε33, 3.7% in e33 and 0.6% in C33.", "In 3 doped hafnias, the standard deviation between two or three quasi-random arrangements was 0 to 2% in the monoclinic phase's mean static permittivity, 1 to 5% in the polar one's, 18 to 39% in the tetragonal one's and 7 to 43% in e33.", "In 5 doped zirconias, the standard deviation between two or three quasi-random arrangements was 0 to 1% in the monoclinic phase's mean static permittivity, 1 to 10% in the polar one's, 2 to 7% in the tetragonal one's and 3 to 32% in e33."], "doubts": ["Some of these results are doubtful; see the notes after them."], "phases": {"polar orthorhombic (Pca2₁)": {"mean_static_permittivity": {"r²SCAN+rVV10": 21.9, "r²SCAN": 22.8, "PBEsol": 23.4, "LDA": 22.0, "HSE06": 22.2}, "static_permittivity_11_22_33": {"r²SCAN+rVV10": [19.3, 23.7, 22.8], "r²SCAN": [19.8, 24.9, 23.9], "PBEsol": [20.6, 25.7, 23.8], "LDA": [19.7, 24.1, 22.2], "HSE06": [19.0, 24.1, 23.5]}, "mean_optical_permittivity": {"r²SCAN+rVV10": 4.81, "r²SCAN": 4.78, "PBEsol": 5.24, "LDA": 5.27, "HSE06": 4.46}, "e33_C_per_m2": {"r²SCAN+rVV10": -1.47, "r²SCAN": -1.43, "PBEsol": -1.4, "LDA": -1.5, "HSE06": -1.48}, "e31_C_per_m2": {"r²SCAN+rVV10": -2.06, "r²SCAN": -2.5, "PBEsol": -2.0, "LDA": -1.6, "HSE06": -2.65}, "e32_C_per_m2": {"r²SCAN+rVV10": -1.48, "r²SCAN": -1.55, "PBEsol": -1.42, "LDA": -1.34, "HSE06": -1.55}, "e15_C_per_m2": {"r²SCAN+rVV10": -0.32, "r²SCAN": -0.41, "PBEsol": -0.3, "LDA": -0.22, "HSE06": -0.45}, "e24_C_per_m2": {"r²SCAN+rVV10": 0.64, "r²SCAN": 0.61, "PBEsol": 0.68, "LDA": 0.71, "HSE06": 0.51}, "d33_pm_per_V": {"r²SCAN+rVV10": -2.1, "r²SCAN": -1.8, "PBEsol": -2.0, "LDA": -2.5, "HSE06": -1.9}, "d31_pm_per_V": {"r²SCAN+rVV10": -4.6, "r²SCAN": -6.8, "PBEsol": -4.6, "LDA": -2.7, "HSE06": -7.9}, "d32_pm_per_V": {"r²SCAN+rVV10": -1.5, "r²SCAN": -1.3, "PBEsol": -1.5, "LDA": -1.5, "HSE06": -1.1}, "d15_pm_per_V": {"r²SCAN+rVV10": -3.6, "r²SCAN": -5.1, "PBEsol": -3.7, "LDA": -2.4, "HSE06": -5.9}, "d24_pm_per_V": {"r²SCAN+rVV10": 7.0, "r²SCAN": 6.8, "PBEsol": 8.0, "LDA": 7.9, "HSE06": 5.6}, "d33f_pm_per_V": {"r²SCAN+rVV10": -3.79, "r²SCAN": -3.7, "PBEsol": -3.78, "LDA": -3.88, "HSE06": -3.83}, "C11_C22_C33_GPa": {"r²SCAN+rVV10": [362, 394, 388], "r²SCAN": [324, 389, 387], "PBEsol": [346, 375, 370], "LDA": [393, 397, 386], "HSE06": [305, 392, 389]}, "C23_C13_C12_GPa": {"r²SCAN+rVV10": [125, 101, 138], "r²SCAN": [122, 87, 122], "PBEsol": [122, 101, 134], "LDA": [132, 120, 156], "HSE06": [121, 78, 115]}, "C44_C55_C66_GPa": {"r²SCAN+rVV10": [91, 88, 126], "r²SCAN": [89, 80, 120], "PBEsol": [84, 82, 118], "LDA": [90, 92, 129], "HSE06": [91, 76, 117]}, "Hill_bulk_and_shear_moduli_GPa": {"r²SCAN+rVV10": [207, 111], "r²SCAN": [194, 107], "PBEsol": [200, 104], "LDA": [221, 112], "HSE06": [188, 106]}, "gap_eV": {"r²SCAN+rVV10": 2.88, "r²SCAN": 2.91, "PBEsol": 2.53, "LDA": 2.5, "HSE06": 4.1}, "lattice_constants_A": {"r²SCAN+rVV10": [5.223, 4.996, 5.032], "r²SCAN": [5.243, 5.009, 5.048], "PBEsol": [5.221, 4.998, 5.032], "LDA": [5.172, 4.957, 4.986], "HSE06": [5.244, 5.012, 5.05]}, "what_explains_them_in_r²SCAN+rVV10": {"volume_per_cation_site_A3": 32.83, "density_g_per_cm3": 10.177, "by_element": {"Mg": {"coordination": 6.1, "bond_A": 2.136, "bader_charge_e": 1.78, "mean_born_charge_e": 2.36, "shift_against_O_pm_per_MV_per_cm": 0.75, "shift_against_O_pm_per_percent_of_strain": -1.29}, "Hf": {"coordination": 6.7, "bond_A": 2.125, "bader_charge_e": 2.73, "mean_born_charge_e": 5.22, "shift_against_O_pm_per_MV_per_cm": 0.73, "shift_against_O_pm_per_percent_of_strain": -1.05}, "W": {"coordination": 6.4, "bond_A": 1.97, "bader_charge_e": 3.14, "mean_born_charge_e": 6.58, "shift_against_O_pm_per_MV_per_cm": 0.57, "shift_against_O_pm_per_percent_of_strain": -0.77}, "O": {"coordination": 3.3, "bond_A": 2.109, "bader_charge_e": -1.35, "mean_born_charge_e": -2.56}}, "largest_shear_stress_that_the_held_shape_leaves_GPa": 0.6, "anions'_mean_polar_shift_A": 0.276, "effective_polar_frequency_per_cm": 306, "ions'_part_of_the_permittivity_33": {"linear": 18.1, "between fields of ±1 MV/cm": 18.1}, "with_the_ions_clamped": {"e33_C_per_m2": 0.6, "C33_GPa": 455}, "ions'_part_of_e33_C_per_m2": {"linear": -2.07, "between strains of ±0.5%": -2.07}}}, "tetragonal (P4₂/nmc)": {"mean_static_permittivity": {"r²SCAN+rVV10": 41.8, "PBEsol": 41.9, "LDA": 36.4, "HSE06": 47.6}, "static_permittivity's_principal_values": {"r²SCAN+rVV10": [18.6, 46.9, 59.9], "PBEsol": [20.0, 48.2, 57.6], "LDA": [19.9, 40.2, 49.0], "HSE06": [18.1, 42.6, 82.2]}, "mean_optical_permittivity": {"r²SCAN+rVV10": 4.74, "PBEsol": 5.15, "LDA": 5.22, "HSE06": 4.38}, "Hill_bulk_and_shear_moduli_GPa": {"r²SCAN+rVV10": [167, 50]}, "gap_eV": {"r²SCAN+rVV10": 3.29, "PBEsol": 2.92, "LDA": 2.78, "HSE06": 4.38}, "lattice_constants_A": {"r²SCAN+rVV10": [5.226, 5.048, 5.039], "PBEsol": [5.218, 5.05, 5.04], "LDA": [5.134, 5.008, 4.999], "HSE06": [5.277, 5.053, 5.063]}, "share_of_Hf_and_Zr_with_eight_bonds_of_those_that_vacancies_allow": {"r²SCAN+rVV10": 0.54, "PBEsol": 0.5, "LDA": 0.54, "HSE06": 0.39}, "no_value": {"r²SCAN": "It distorted past our own limits for counting it as that phase. It ended 0.30 Å rms from the pure tetragonal phase, with 0 atoms over 0.7 Å from its sites, and 30% of the way to the polar phase."}, "what_explains_them_in_r²SCAN+rVV10": {"volume_per_cation_site_A3": 33.23, "density_g_per_cm3": 10.053, "by_element": {"Mg": {"coordination": 5.4, "bond_A": 2.105, "bader_charge_e": 1.77, "mean_born_charge_e": 2.31, "shift_against_O_pm_per_MV_per_cm": 5.55}, "Hf": {"coordination": 6.4, "bond_A": 2.123, "bader_charge_e": 2.73, "mean_born_charge_e": 5.24, "shift_against_O_pm_per_MV_per_cm": 4.62}, "W": {"coordination": 5.1, "bond_A": 1.88, "bader_charge_e": 3.14, "mean_born_charge_e": 6.67, "shift_against_O_pm_per_MV_per_cm": 1.24}, "O": {"coordination": 3.1, "bond_A": 2.095, "bader_charge_e": -1.35, "mean_born_charge_e": -2.58}}, "largest_shear_stress_that_the_held_shape_leaves_GPa": 0.4, "anions'_mean_tetragonal_shift_along_a_b_c_A": [0.32, 0.04, 0.01], "effective_polar_frequency_per_cm": 207, "ions'_part_of_the_permittivity_33": {"linear": 55.0, "between fields of ±1 MV/cm": 97.0}}}, "monoclinic (P2₁/c)": {"mean_static_permittivity": {"r²SCAN+rVV10": 18.4, "r²SCAN": 18.8, "PBEsol": 19.4, "LDA": 18.5, "HSE06": 18.3}, "static_permittivity's_principal_values": {"r²SCAN+rVV10": [14.9, 19.4, 20.8], "r²SCAN": [15.3, 19.8, 21.4], "PBEsol": [15.8, 20.3, 22.1], "LDA": [15.0, 19.3, 21.0], "HSE06": [15.0, 19.1, 20.7]}, "mean_optical_permittivity": {"r²SCAN+rVV10": 4.68, "r²SCAN": 4.64, "PBEsol": 5.07, "LDA": 5.11, "HSE06": 4.33}, "Hill_bulk_and_shear_moduli_GPa": {"r²SCAN+rVV10": [182, 97]}, "gap_eV": {"r²SCAN+rVV10": 2.79, "r²SCAN": 2.79, "PBEsol": 2.43, "LDA": 2.42, "HSE06": 3.95}, "lattice_constants_A": {"r²SCAN+rVV10": [5.247, 5.075, 5.16], "r²SCAN": [5.283, 5.099, 5.157], "PBEsol": [5.257, 5.083, 5.155], "LDA": [5.199, 5.034, 5.12], "HSE06": [5.291, 5.11, 5.149]}, "what_explains_them_in_r²SCAN+rVV10": {"angles_deg": [90.0, 90.0, 99.2], "volume_per_cation_site_A3": 33.91, "density_g_per_cm3": 9.851, "by_element": {"Mg": {"coordination": 5.6, "bond_A": 2.107, "bader_charge_e": 1.77, "mean_born_charge_e": 2.37, "shift_against_O_pm_per_MV_per_cm": 0.68}, "Hf": {"coordination": 6.6, "bond_A": 2.12, "bader_charge_e": 2.72, "mean_born_charge_e": 5.16, "shift_against_O_pm_per_MV_per_cm": 0.52}, "W": {"coordination": 6.4, "bond_A": 1.971, "bader_charge_e": 3.14, "mean_born_charge_e": 6.76, "shift_against_O_pm_per_MV_per_cm": 0.57}, "O": {"coordination": 3.3, "bond_A": 2.108, "bader_charge_e": -1.34, "mean_born_charge_e": -2.54}}, "largest_shear_stress_that_the_held_shape_leaves_GPa": 0.3, "effective_polar_frequency_per_cm": 338, "ions'_part_of_the_permittivity_33": {"linear": 14.6, "between fields of ±1 MV/cm": 14.6}}}}, "changes": {"from": "HfO2, stress-free", "the polar phase's mean static permittivity": {"r²SCAN+rVV10": 1.0, "r²SCAN": 1.2, "PBEsol": 1.1, "LDA": 0.9, "HSE06": 1.4, "methods_agree_on_the_sign": "yes"}, "the polar phase's e33, in C/m²": {"r²SCAN+rVV10": -0.07, "r²SCAN": -0.16, "PBEsol": -0.06, "LDA": -0.03, "HSE06": -0.18, "methods_agree_on_the_sign": "yes"}, "the polar phase's d33 with its plane clamped, in pm/V": {"r²SCAN+rVV10": -0.37, "r²SCAN": -0.6, "PBEsol": -0.36, "LDA": -0.24, "HSE06": -0.72, "methods_agree_on_the_sign": "yes"}, "the tetragonal phase's mean static permittivity": {"r²SCAN+rVV10": -37.8, "PBEsol": -43.5, "LDA": -19.8, "HSE06": -33.7, "methods_agree_on_the_sign": "yes"}, "the monoclinic phase's mean static permittivity": {"r²SCAN+rVV10": 1.1, "r²SCAN": 1.2, "PBEsol": 1.2, "LDA": 1.0, "HSE06": 1.3, "methods_agree_on_the_sign": "yes"}}, "r²SCAN+rVV10_structure_of_the_polar_phase": {"cell_A": [[10.446, 0.0, 0.0], [0.0, 9.992, 0.0], [0.0, 0.0, 10.064]], "fractional_positions": {"Mg": "0.9830 0.9952 0.9925; 0.4737 0.5036 0.4920", "Hf": "0.9814 0.9896 0.5026; 0.0170 0.7623 0.7534; 0.0141 0.7635 0.2496; 0.9870 0.4899 0.9999; 0.9880 0.4912 0.4994; 0.0180 0.2527 0.7468; 0.0203 0.2535 0.2452; 0.7680 0.9889 0.7562; 0.7697 0.9908 0.2477; 0.7387 0.7629 0.0069; 0.7293 0.7575 0.5025; 0.7687 0.4946 0.2490; 0.7322 0.2518 0.0062; 0.7366 0.2580 0.4992; 0.4856 0.9900 0.9973; 0.4857 0.9919 0.5052; 0.5123 0.7540 0.7420; 0.5155 0.7594 0.2509; 0.4836 0.4931 0.0022; 0.5138 0.2611 0.7493; 0.2642 0.9880 0.7528; 0.2609 0.9892 0.2439; 0.2314 0.7592 0.9988; 0.2330 0.7578 0.4991; 0.2697 0.4896 0.7472; 0.2675 0.4944 0.2516; 0.2288 0.2521 0.9989; 0.2379 0.2600 0.5013", "W": "0.7685 0.4877 0.7516; 0.5157 0.2666 0.2588", "O": "0.8661 0.8454 0.8735; 0.8796 0.8532 0.6264; 0.8668 0.8563 0.3779; 0.8755 0.8496 0.1301; 0.9296 0.5786 0.8090; 0.8117 0.5833 0.5829; 0.9326 0.5916 0.3221; 0.8152 0.5850 0.0665; 0.8548 0.3595 0.8687; 0.8866 0.3577 0.6268; 0.8638 0.3591 0.3753; 0.8854 0.3543 0.1220; 0.9296 0.0911 0.8131; 0.8133 0.0902 0.5709; 0.9284 0.0949 0.3262; 0.8148 0.0897 0.0731; 0.6178 0.8800 0.8740; 0.6312 0.8992 0.6260; 0.6172 0.8995 0.3755; 0.6310 0.8992 0.1243; 0.6910 0.6400 0.8110; 0.5670 0.6630 0.5682; 0.6844 0.6608 0.3202; 0.5701 0.6597 0.0695; 0.6219 0.4014 0.8750; 0.6535 0.3910 0.6381; 0.6056 0.3888 0.3764; 0.6302 0.3902 0.1332; 0.6756 0.1531 0.8328; 0.5669 0.1649 0.5687; 0.6775 0.1701 0.3109; 0.5597 0.1655 0.0836; 0.3672 0.8535 0.8747; 0.3821 0.8560 0.6254; 0.3671 0.8659 0.3740; 0.3858 0.8538 0.1230; 0.4358 0.5894 0.8233; 0.3129 0.5949 0.5749; 0.4295 0.5938 0.3117; 0.3148 0.5842 0.0667; 0.3695 0.3539 0.8797; 0.3837 0.3538 0.6255; 0.3727 0.3475 0.3684; 0.3933 0.3485 0.1329; 0.4349 0.0880 0.8164; 0.3170 0.0878 0.5659; 0.4425 0.1078 0.3128; 0.3178 0.0850 0.0646; 0.1192 0.8946 0.8762; 0.1310 0.8942 0.6263; 0.1142 0.8986 0.3757; 0.1374 0.8860 0.1297; 0.1782 0.6547 0.8213; 0.0614 0.6636 0.5673; 0.1819 0.6611 0.3205; 0.0627 0.6584 0.0685; 0.1125 0.3895 0.8742; 0.1345 0.3963 0.6237; 0.1194 0.3945 0.3743; 0.1371 0.3957 0.1235; 0.1863 0.1611 0.8159; 0.0678 0.1613 0.5670; 0.1881 0.1599 0.3187; 0.0700 0.1572 0.0732"}}, "notes_on_the_results": {"doubts": ["In every method the tetragonal cell has distorted with the cell's own period, and only 39 to 54% of the Hf and Zr that could have eight bonds keep them. That can halve its permittivity.", "The tetragonal phase's ions don't respond linearly to fields of ±1 MV/cm in r²SCAN+rVV10, so its linear values may hold only for much smaller ones."]}, "run_times": ["one phase's search with PET-MAD, and its r²SCAN+rVV10 relaxations in our DFT code, 6 runs (96 atoms): 210 to 1,844 s each on 8 vCPUs (AMD EPYC, Intel Xeon).", "r²SCAN+rVV10 relaxations and responses to fields and strains, for 3 phases, in our DFT code (96 atoms): 3,435 s on 16 vCPUs (AMD EPYC).", "the phases relaxed again in r²SCAN, in our DFT code, with steps from PET-MAD (96 atoms): 397 s on 8 vCPUs (Intel Xeon).", "r²SCAN relaxations and responses to fields and strains, for 2 phases, in our DFT code (96 atoms): 1,485 s on 16 vCPUs (Intel Xeon).", "the phases relaxed again in PBEsol, in our DFT code, with steps from PET-MAD (96 atoms): 223 s on 8 vCPUs (Intel Xeon).", "PBEsol relaxations and responses to fields and strains, for 3 phases, in our DFT code (96 atoms): 2,185 s on 16 vCPUs (Intel Xeon).", "the phases relaxed again in LDA, in our DFT code, with steps from PET-MAD (96 atoms): 203 s on 8 vCPUs (Intel Xeon).", "LDA relaxations and responses to fields and strains, for 3 phases, in our DFT code (96 atoms): 2,253 s on 16 vCPUs (Intel Xeon).", "HSE06 relaxations and responses to fields and strains, for 3 phases, in our DFT code (96 atoms): 525 s on one H100."]}